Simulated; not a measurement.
{"formula": "Nb3CSe3", "space_group": "P2_1/m", "property": "electric field gradients and quadrupole couplings", "method": {"name": "r²SCAN", "program": "dft", "known_error": "In our tests on 74 crystals, 83 quadrupole couplings of various elements lay typically 10% from the measured ones, and within 25% four times in five, though small ones can be far off."}, "notes": ["The gradients are for atoms at rest. Vzz is the tensor's principal value of largest size. A coupling is the size of eQVzz/h, for the isotope's tabulated quadrupole moment Q (Stone, IAEA, INDC(NDS)-0833, 2021). A site's number counts its element's sites in the structure's order."], "caution": "Some of these results are doubtful; see the notes after them.", "values": {"sites": {"Nb1": {"Vzz_1e21_V_per_m2": -2.33, "asymmetry": 0.83, "Vzz_axis": "towards a neighbouring C", "isotope": "93Nb", "quadrupole_coupling_size_MHz": 18.0, "highest_NQR_line_MHz": 2.83}, "Nb2": {"Vzz_1e21_V_per_m2": 4.98, "asymmetry": 0.6, "Vzz_axis": "along c (towards a neighbouring C)", "isotope": "93Nb", "quadrupole_coupling_size_MHz": 38.5, "highest_NQR_line_MHz": 6.23}, "Nb3": {"Vzz_1e21_V_per_m2": -7.12, "asymmetry": 0.06, "Vzz_axis": "along c", "isotope": "93Nb", "quadrupole_coupling_size_MHz": 55.1, "highest_NQR_line_MHz": 9.18}, "C": {"Vzz_1e21_V_per_m2": 0.33, "asymmetry": 0.62}, "Se1": {"Vzz_1e21_V_per_m2": 7.14, "asymmetry": 0.28}, "Se2": {"Vzz_1e21_V_per_m2": 9.31, "asymmetry": 0.98}, "Se3": {"Vzz_1e21_V_per_m2": -3.62, "asymmetry": 0.33}}}, "structure": {"cell": {"a": 7.32, "b": 3.41, "c": 10.114, "beta": 90.56}, "sites": [["Nb", "2e", 0.0862, 0.25, 0.3943], ["Nb", "2e", 0.1281, 0.25, 0.8269], ["Nb", "2e", 0.694, 0.25, 0.3727], ["C", "2e", 0.11, 0.25, 0.6096], ["Se", "2e", 0.1312, 0.25, 0.1255], ["Se", "2e", 0.6175, 0.25, 0.6261], ["Se", "2e", 0.6173, 0.25, 0.1249]], "relaxed_in": "r²SCAN", "starting_structure": "a calculated one from the Alexandria database"}, "ground_state": {"method": "r²SCAN", "program": "dft", "energy_above_hull_meV_per_atom": 34, "magnetic_order": "none"}, "notes_on_the_results": {"notes": ["At Nb1, a coarser mesh of k-points changes the gradient by 13%.", "By Löwdin's projections, Nb1's d orbitals hold 4.03 electrons, and dxy + dx²−y² − (dxz + dyz)/2 − dz² is 0.00, with z along the axis of Vzz; Nb2's d orbitals hold 4.11 electrons, and dxy + dx²−y² − (dxz + dyz)/2 − dz² is −0.03, with z along the axis of Vzz; Nb3's d orbitals hold 4.11 electrons, and dxy + dx²−y² − (dxz + dyz)/2 − dz² is −0.14, with z along the axis of Vzz. These counts move charge from anions to cations, so they compare only between sites with like neighbours, and to about 0.03 electron. A positive imbalance makes Vzz more positive, but uneven p orbitals, which aren't counted, often outweigh it.", "At C, Se1, Se2 and Se3, a coarser mesh of k-points may change the gradient by up to a quarter, or by 0.04 × 10²¹ V/m² where it is small.", "Where the asymmetry is near 1, Vzz's sign and axis say little."]}, "run_times": {"this_property": ["r²SCAN single point with electric field gradients, 2 runs (14 atoms): 23 s (750 k-points) and 29 s (378 k-points) on 16 vCPUs.", "r²SCAN single point (14 atoms, 378 k-points): 25 s on 16 vCPUs (Intel Xeon).", "Together these used 21 vCPU-minutes."]}}